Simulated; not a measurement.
{"material": "amorphous Tb₂O₃ on monolayer WSe₂", "family": "amorphous insulators on monolayer channels", "design": {"channel": "WSe2", "host": "Tb", "guest": null, "share": 0.1, "nitrogen": 0}, "what": "one periodic stack of amorphous Tb₂O₃ and monolayer WSe₂, with two interfaces", "formula": "Tb46W12H8O73Se24", "method": "A stack is periodic, with one perfect trigonal prismatic sheet of 12 formula units between the two faces of a film of the insulator. The film was melted and quenched alone by the learned potential PET-MAD, with every mass set to 25 u, and four hydrogens on each face, which extra anions balance (two H₂O in an oxide). Restraints kept it within 21 Å, the anions apart, and each hydrogen on an anion near its face. That potential, with D3's dispersion, laid the sheet on the film and set the stack's height. Then r²SCAN+rVV10 relaxed its atoms for up to about eight steps at Γ, and r²SCAN at one other k-point lined up the sheet and the film's middle by the potentials at their atoms. The insulator's edges are medians over 6 cells of the glass alone, which PET-MAD quenched and r²SCAN relaxed. They are from PBE0 with 1/ε∞ of exact exchange, in one snapshot of PET-MAD's zero-point and 300 K vibrations. The sheet is cut from the 2H crystal, as r²SCAN+rVV10 relaxes that. Its edges are the free sheet's in HSE06, each moved as spin–orbit coupling moves r²SCAN's. The code is our DFT code, but for the crystal, the spin–orbit shifts and the glass's ε∞, which are VASP's.", "check_against_measurements": {"summary": "This method failed its check, against 20 barriers for holes by photoemission on MoS₂ and WS₂ of one or more layers. A change of insulator was 1.31 eV off (root mean square), where 0.5 was allowed and predicting no change gives 1.28. The values were 1.0 eV off, and the worst, one each of TiO₂ and ZnO, 2.5 eV. Three changes of channel on silica were 0.95 eV off, against 0.57. Six conduction edges by internal photoemission were from 0.4 eV too low to 1.4 eV too high. These figures are from before hydrogen was tethered to the anions in the melt. The channel's gap, which the barrier for electrons subtracts, is unchecked, as are the density, the permittivity and the bonds.", "properties": {}}, "known_limit": "Where our DFT code holds a lanthanide's 4f shell in the core, it uses pslibrary's PAW files with an added f projector. That projector was set by agreement with VASP, so a repeat in VASP isn't wholly independent.", "caveats": ["The barriers rest on the dipoles of the film's faces, which the potential and the assumed amount of hydrogen set, and the standard errors leave that out. The potential feels no long-range field, and nothing keeps a film unpolarised. So a stack's barriers are for the film's middle, between faces whose own can differ by 2 eV. An insulator that is grown on a sheet may meet it quite differently, and its screening of the sheet's gap isn't included.", "A stack has a gap if r²SCAN gives it over 0.3 eV at its one k-point. The others are averaged in, and the mean is unsound if they are the majority.", "The learned potential treated Tb as Y. DFT has Tb with its 4f shell in the core, so the edges leave out any 4f levels.", "By our own rule, a cell is partly crystallised if its cations' strongest Bragg peak is over half a perfect crystal's. Glassy ones have 0.15 to 0.4 of it, and some lie between.", "The hybrid's gaps of these glasses can miss those of real films by about 2 eV either way. Silica's is 9.9 eV against a measured 8.9 (Afanas'ev and Stesmans, 2000).", "The quick quench leaves defects in some films, such as molecules of water, or silicon with under four anions."], "this_stack": {"electron_barrier_ev": 2.823, "hole_barrier_ev": 0.572, "r2scan_gap_at_one_k_point_ev": 1.267}, "mean_of_all_stacks": {"electron_barrier_ev": 2.622, "hole_barrier_ev": 0.774, "percent_with_a_gap": 100.0}, "partly_crystallised": false, "strongest_bragg_peak_of_the_cations": 0.304, "closest_pair_across_without_hydrogen": {"atoms": "Se–O", "angstrom": 2.93}, "hydrogens_on_no_anion": 0, "oxygens_with_two_or_more_hydrogens": 0, "quench_ps": 15.0, "structure_from_learned_potential": {"lattice_angstrom": [[11.424, 0.0, 0.0], [-5.712, 9.894, 0.0], [0.0, 0.0, 25.095]], "sites_fractional": [["W", 0.1587, 0.6628, 0.0544], ["Se", 0.826, 0.3307, 0.9884], ["Se", 0.8252, 0.3297, 0.1213], ["W", 0.3264, 0.9951, 0.0537], ["Se", 0.9905, 0.6624, 0.9887], ["Se", 0.9923, 0.6636, 0.121], ["W", 0.1569, 0.1621, 0.0543], ["Se", 0.8242, 0.8301, 0.988], ["Se", 0.8258, 0.8305, 0.1214], ["W", 0.3265, 0.498, 0.0551], ["Se", 0.991, 0.1633, 0.9884], ["Se", 0.992, 0.1627, 0.1212], ["W", 0.4928, 0.8304, 0.0545], ["Se", 0.1587, 0.4948, 0.9892], ["Se", 0.1591, 0.4971, 0.1211], ["W", 0.4937, 0.3296, 0.0546], ["Se", 0.1587, 0.9958, 0.9885], ["Se", 0.1578, 0.9941, 0.1185], ["W", 0.6597, 0.6648, 0.0551], ["Se", 0.3258, 0.3292, 0.9894], ["Se", 0.3249, 0.3289, 0.1199], ["W", 0.8252, 0.9963, 0.0548], ["Se", 0.494, 0.6641, 0.989], ["Se", 0.4925, 0.6644, 0.1214], ["W", 0.6592, 0.1637, 0.0546], ["Se", 0.3259, 0.8282, 0.9878], ["Se", 0.3253, 0.8294, 0.1206], ["W", 0.8253, 0.4964, 0.0552], ["Se", 0.4933, 0.1637, 0.9881], ["Se", 0.4903, 0.161, 0.1202], ["W", 0.9894, 0.8283, 0.0542], ["Se", 0.6601, 0.4978, 0.9889], ["Se", 0.6585, 0.4975, 0.1212], ["W", 0.9916, 0.3297, 0.055], ["Se", 0.6595, 0.9977, 0.9882], ["Se", 0.6587, 0.9967, 0.121], ["O", 0.5969, 0.941, 0.7354], ["O", 0.1076, 0.3224, 0.5707], ["O", 0.4138, 0.6336, 0.4631], ["Tb", 0.3839, 0.7917, 0.5024], ["O", 0.785, 0.703, 0.8494], ["Tb", 0.8449, 0.3109, 0.7788], ["O", 0.5094, 0.4081, 0.8677], ["Tb", 0.1569, 0.3194, 0.3151], ["Tb", 0.3975, 0.8608, 0.3556], ["O", 0.3753, 0.2338, 0.7189], ["O", 0.6752, 0.2149, 0.3657], ["Tb", 0.8887, 0.318, 0.392], ["O", 0.2921, 0.33, 0.4754], ["O", 0.6433, 0.8847, 0.852], ["O", 0.9203, 0.1641, 0.3415], ["Tb", 0.6161, 0.7043, 0.6053], ["Tb", 0.3288, 0.0148, 0.724], ["Tb", 0.3549, 0.0137, 0.5792], ["Tb", 0.5991, 0.7893, 0.4225], ["Tb", 0.1567, 0.1829, 0.7321], ["O", 0.1423, 0.0484, 0.4575], ["O", 0.9263, 0.6403, 0.6635], ["Tb", 0.6755, 0.2178, 0.6562], ["Tb", 0.6829, 0.3837, 0.3167], ["O", 0.7038, 0.5789, 0.5215], ["Tb", 0.8108, 0.5001, 0.467], ["O", 0.2251, 0.8531, 0.5182], ["O", 0.917, 0.5224, 0.5477], ["Tb", 0.7517, 0.5808, 0.7256], ["O", 0.6056, 0.3216, 0.6056], ["O", 0.1793, 0.8709, 0.6333], ["O", 0.6413, 0.8118, 0.5199], ["O", 0.8262, 0.8053, 0.7186], ["O", 0.3066, 0.4128, 0.3755], ["O", 0.2896, 0.1616, 0.5833], ["O", 0.8377, 0.2035, 0.7053], ["O", 0.8391, 0.5149, 0.3766], ["O", 0.2438, 0.3632, 0.6699], ["O", 0.2327, 0.7249, 0.407], ["O", 0.2355, 0.0992, 0.2379], ["O", 0.035, 0.813, 0.3542], ["O", 0.2296, 0.3522, 0.7846], ["Tb", 0.7939, 0.9862, 0.7083], ["O", 0.2371, 0.8114, 0.2974], ["Tb", 0.0131, 0.2922, 0.6485], ["O", 0.7731, 0.2593, 0.4739], ["O", 0.5351, 0.3188, 0.4499], ["O", 0.0838, 0.5966, 0.872], ["O", 0.1209, 0.9683, 0.7378], ["Tb", 0.39, 0.5137, 0.7337], ["O", 0.5177, 0.9264, 0.4306], ["O", 0.4686, 0.0469, 0.6556], ["O", 0.9285, 0.7242, 0.4562], ["O", 0.9997, 0.0863, 0.6659], ["O", 0.3337, 0.0246, 0.3851], ["O", 0.6973, 0.3533, 0.7255], ["Tb", 0.5703, 0.1444, 0.4442], ["Tb", 0.4309, 0.3385, 0.6323], ["Tb", 0.1992, 0.9803, 0.3148], ["Tb", 0.5592, 0.632, 0.8472], ["Tb", 0.9703, 0.3657, 0.521], ["O", 0.9473, 0.6626, 0.7789], ["O", 0.4106, 0.6574, 0.7954], ["Tb", 0.0893, 0.6418, 0.7174], ["Tb", 0.1445, 0.8585, 0.4399], ["O", 0.3316, 0.4267, 0.2614], ["O", 0.0963, 0.4556, 0.3496], ["Tb", 0.4567, 0.8432, 0.6672], ["O", 0.3009, 0.8069, 0.7333], ["Tb", 0.8735, 0.5755, 0.8589], ["Tb", 0.2057, 0.4988, 0.4332], ["Tb", 0.9956, 0.8761, 0.656], ["Tb", 0.9883, 0.0792, 0.4154], ["O", 0.6234, 0.5461, 0.6559], ["Tb", 0.9484, 0.8618, 0.7946], ["Tb", 0.816, 0.6992, 0.3704], ["O", 0.9398, 0.2654, 0.8481], ["O", 0.5248, 0.0216, 0.5304], ["Tb", 0.2795, 0.5287, 0.598], ["Tb", 0.7236, 0.0311, 0.5499], ["O", 0.0469, 0.4684, 0.7646], ["Tb", 0.1497, 0.1807, 0.5283], ["O", 0.029, 0.2753, 0.4459], ["Tb", 0.4976, 0.492, 0.4855], ["O", 0.0125, 0.9911, 0.8716], ["Tb", 0.1148, 0.6824, 0.5803], ["O", 0.4472, 0.5009, 0.5725], ["O", 0.6114, 0.311, 0.2317], ["O", 0.8173, 0.8777, 0.4131], ["O", 0.4565, 0.0766, 0.7947], ["Tb", 0.5348, 0.3031, 0.7942], ["Tb", 0.7685, 0.5345, 0.5973], ["O", 0.6833, 0.5816, 0.3041], ["O", 0.1878, 0.5693, 0.5248], ["Tb", 0.0662, 0.6294, 0.3372], ["Tb", 0.3346, 0.2343, 0.405], ["Tb", 0.4872, 0.5491, 0.3284], ["Tb", 0.1517, 0.4465, 0.8359], ["O", 0.3424, 0.5281, 0.888], ["O", 0.4435, 0.6482, 0.6632], ["O", 0.7395, 0.382, 0.8319], ["O", 0.9973, 0.4899, 0.4466], ["O", 0.8314, 0.2303, 0.5943], ["O", 0.5642, 0.5181, 0.7728], ["O", 0.9028, 0.4761, 0.2793], ["Tb", 0.4137, 0.3033, 0.2389], ["Tb", 0.8553, 0.0509, 0.8612], ["O", 0.3516, 0.7648, 0.59], ["Tb", 0.8388, 0.8166, 0.5063], ["O", 0.9161, 0.0401, 0.5145], ["O", 0.6675, 0.9197, 0.6281], ["O", 0.1084, 0.5321, 0.6442], ["O", 0.1474, 0.1335, 0.35], ["O", 0.5031, 0.7472, 0.3431], ["O", 0.9204, 0.0415, 0.7819], ["O", 0.6117, 0.6019, 0.4095], ["O", 0.4565, 0.3059, 0.3211], ["Tb", 0.4779, 0.8774, 0.8026], ["O", 0.8448, 0.7814, 0.5926], ["H", 0.6773, 0.3282, 0.2046], ["H", 0.84, 0.1086, 0.3212], ["H", 0.1988, 0.0536, 0.2044], ["H", 0.9201, 0.4594, 0.2435], ["H", 0.044, 0.9722, 0.9042], ["H", 0.3387, 0.4599, 0.9116], ["H", 0.1326, 0.6374, 0.9044], ["H", 0.4895, 0.3668, 0.9023]]}, "structure_after_r2scan": {"lattice_angstrom": [[11.424, 0.0, 0.0], [-5.712, 9.894, 0.0], [0.0, 0.0, 25.095]], "sites_fractional": [["W", 0.1539, 0.6596, 0.0545], ["Se", 0.8211, 0.3273, 0.9883], ["Se", 0.8213, 0.3266, 0.1222], ["W", 0.3222, 0.9927, 0.0539], ["Se", 0.9852, 0.6588, 0.9884], ["Se", 0.988, 0.6605, 0.1216], ["W", 0.1533, 0.1597, 0.0544], ["Se", 0.8189, 0.8271, 0.9879], ["Se", 0.8211, 0.8276, 0.1222], ["W", 0.3221, 0.4951, 0.055], ["Se", 0.9867, 0.1607, 0.9883], ["Se", 0.988, 0.1603, 0.1216], ["W", 0.4884, 0.8268, 0.0549], ["Se", 0.1548, 0.4924, 0.9884], ["Se", 0.1548, 0.4946, 0.1217], ["W", 0.4874, 0.3258, 0.0549], ["Se", 0.1543, 0.9926, 0.9884], ["Se", 0.1532, 0.9908, 0.119], ["W", 0.6544, 0.6623, 0.0555], ["Se", 0.3211, 0.3272, 0.9887], ["Se", 0.3197, 0.3264, 0.1206], ["W", 0.8207, 0.9935, 0.0553], ["Se", 0.4888, 0.6611, 0.9884], ["Se", 0.4876, 0.6611, 0.1223], ["W", 0.6545, 0.1612, 0.0553], ["Se", 0.322, 0.8257, 0.9876], ["Se", 0.3208, 0.8264, 0.1211], ["W", 0.8209, 0.4928, 0.0557], ["Se", 0.4891, 0.1609, 0.9877], ["Se", 0.4854, 0.1578, 0.1214], ["W", 0.9845, 0.825, 0.0544], ["Se", 0.6554, 0.4949, 0.9894], ["Se", 0.6533, 0.4945, 0.1216], ["W", 0.9875, 0.3275, 0.0552], ["Se", 0.6548, 0.995, 0.9885], ["Se", 0.654, 0.9937, 0.1218], ["O", 0.5992, 0.9485, 0.7372], ["O", 0.11, 0.3239, 0.57], ["O", 0.4128, 0.6322, 0.4621], ["Tb", 0.3799, 0.7887, 0.5028], ["O", 0.7943, 0.7044, 0.8536], ["Tb", 0.8446, 0.3086, 0.7802], ["O", 0.5014, 0.4029, 0.8717], ["Tb", 0.1577, 0.3166, 0.315], ["Tb", 0.3945, 0.8593, 0.3538], ["O", 0.3788, 0.2401, 0.7214], ["O", 0.6735, 0.2132, 0.3669], ["Tb", 0.8871, 0.3091, 0.3915], ["O", 0.2984, 0.3222, 0.4771], ["O", 0.6459, 0.8826, 0.8543], ["O", 0.9227, 0.1597, 0.3397], ["Tb", 0.6177, 0.7092, 0.6045], ["Tb", 0.3311, 0.018, 0.7257], ["Tb", 0.3488, 0.0063, 0.5805], ["Tb", 0.5998, 0.793, 0.4227], ["Tb", 0.1582, 0.1875, 0.7325], ["O", 0.1432, 0.0453, 0.4579], ["O", 0.9263, 0.6405, 0.6622], ["Tb", 0.6759, 0.2163, 0.6567], ["Tb", 0.6807, 0.38, 0.3169], ["O", 0.705, 0.587, 0.5215], ["Tb", 0.8063, 0.5057, 0.464], ["O", 0.2165, 0.8467, 0.5186], ["O", 0.9109, 0.5172, 0.5456], ["Tb", 0.7536, 0.5803, 0.7253], ["O", 0.6076, 0.3237, 0.6062], ["O", 0.1803, 0.8621, 0.6378], ["O", 0.6406, 0.8145, 0.5191], ["O", 0.8283, 0.8081, 0.7194], ["O", 0.3074, 0.411, 0.3761], ["O", 0.2838, 0.1547, 0.5872], ["O", 0.8419, 0.2067, 0.7059], ["O", 0.8415, 0.5209, 0.3729], ["O", 0.2459, 0.3646, 0.6701], ["O", 0.2256, 0.7175, 0.4036], ["O", 0.2328, 0.1083, 0.2364], ["O", 0.0359, 0.816, 0.3516], ["O", 0.2312, 0.3589, 0.785], ["Tb", 0.7934, 0.9875, 0.7069], ["O", 0.2357, 0.8113, 0.294], ["Tb", 0.0141, 0.2928, 0.6482], ["O", 0.7726, 0.213, 0.4749], ["O", 0.5501, 0.3275, 0.4483], ["O", 0.1021, 0.6151, 0.8754], ["O", 0.1227, 0.9722, 0.7387], ["Tb", 0.3976, 0.5159, 0.7335], ["O", 0.5072, 0.9211, 0.4305], ["O", 0.467, 0.049, 0.6563], ["O", 0.9248, 0.7244, 0.4528], ["O", 0.0019, 0.0877, 0.6658], ["O", 0.3315, 0.0203, 0.3846], ["O", 0.6974, 0.3525, 0.7273], ["Tb", 0.5691, 0.1389, 0.4458], ["Tb", 0.4302, 0.3379, 0.6329], ["Tb", 0.2027, 0.9844, 0.3129], ["Tb", 0.5661, 0.6372, 0.8482], ["Tb", 0.967, 0.3599, 0.5203], ["O", 0.9524, 0.6707, 0.7771], ["O", 0.4152, 0.659, 0.7962], ["Tb", 0.0933, 0.648, 0.7166], ["Tb", 0.143, 0.8557, 0.4382], ["O", 0.3335, 0.4305, 0.2612], ["O", 0.0926, 0.4525, 0.3477], ["Tb", 0.4562, 0.8448, 0.6682], ["O", 0.3054, 0.81, 0.7365], ["Tb", 0.8901, 0.582, 0.8558], ["Tb", 0.2023, 0.5019, 0.4313], ["Tb", 0.9983, 0.8792, 0.6566], ["Tb", 0.9916, 0.0801, 0.416], ["O", 0.6212, 0.5475, 0.6574], ["Tb", 0.95, 0.8657, 0.795], ["Tb", 0.8155, 0.7039, 0.3668], ["O", 0.9449, 0.2718, 0.8516], ["O", 0.518, 0.0206, 0.53], ["Tb", 0.281, 0.5299, 0.5981], ["Tb", 0.7239, 0.0388, 0.5453], ["O", 0.0424, 0.4772, 0.7697], ["Tb", 0.1505, 0.1781, 0.5297], ["O", 0.0389, 0.28, 0.4442], ["Tb", 0.4978, 0.4948, 0.4849], ["O", 0.0151, 0.9948, 0.8732], ["Tb", 0.1086, 0.6765, 0.5805], ["O", 0.4491, 0.5008, 0.5728], ["O", 0.6167, 0.3179, 0.2283], ["O", 0.8175, 0.8793, 0.4128], ["O", 0.4568, 0.0782, 0.7975], ["Tb", 0.5362, 0.3051, 0.7961], ["Tb", 0.7668, 0.5361, 0.5965], ["O", 0.6767, 0.576, 0.3016], ["O", 0.1854, 0.5692, 0.5237], ["Tb", 0.0615, 0.627, 0.3327], ["Tb", 0.3371, 0.232, 0.4055], ["Tb", 0.486, 0.5537, 0.3285], ["Tb", 0.1564, 0.4536, 0.8377], ["O", 0.3459, 0.52, 0.8912], ["O", 0.4445, 0.6502, 0.6636], ["O", 0.7414, 0.386, 0.8339], ["O", 0.9836, 0.4796, 0.4463], ["O", 0.8314, 0.2309, 0.5945], ["O", 0.5706, 0.5233, 0.7757], ["O", 0.8962, 0.4704, 0.2748], ["Tb", 0.4182, 0.3088, 0.2388], ["Tb", 0.8586, 0.0544, 0.8613], ["O", 0.3491, 0.7641, 0.5905], ["Tb", 0.8409, 0.8209, 0.5055], ["O", 0.9187, 0.0442, 0.5132], ["O", 0.6653, 0.9237, 0.6283], ["O", 0.1079, 0.5305, 0.6456], ["O", 0.1501, 0.1331, 0.3507], ["O", 0.5072, 0.7522, 0.342], ["O", 0.923, 0.0482, 0.7823], ["O", 0.6129, 0.6041, 0.408], ["O", 0.4507, 0.2931, 0.3199], ["Tb", 0.4774, 0.8791, 0.8042], ["O", 0.8465, 0.7857, 0.5929], ["H", 0.7019, 0.3726, 0.2108], ["H", 0.8425, 0.0991, 0.3203], ["H", 0.187, 0.0604, 0.2045], ["H", 0.9189, 0.4376, 0.2434], ["H", 0.0331, 0.9585, 0.9046], ["H", 0.3567, 0.4413, 0.8953], ["H", 0.1652, 0.6753, 0.9015], ["H", 0.5359, 0.3792, 0.9023]]}, "definitions": "The barrier for holes is the channel's valence edge less the insulator's, and that for electrons is the insulator's conduction edge less the channel's. By our own rule, the glass's valence edge passes over one filled level for every 20 anions, which in oxides usually puts it 0.2 to 0.7 eV under the highest, and with nitrogen can put it further. Its conduction edge passes over up to as many empty levels that are spread over fewer than ten atoms.", "run_times": ["r²SCAN and HSE06 on the channel in our DFT code, 2 runs (3 to 12 atoms): 24 to 45 s each on 16 vCPUs (AMD EPYC, Intel Xeon).", "melt, quench and vibrations of the glass with PET-MAD, 6 runs (95 atoms): 2,027 to 2,539 s each on 4 vCPUs (AMD EPYC).", "r²SCAN relaxation of the glass in our DFT code, 6 runs (95 atoms): 109 to 561 s each on 16 vCPUs (AMD EPYC, Intel Xeon).", "levels of the glass in our DFT code, once with HSE06 and twice with dielectric-dependent PBE0, 6 runs (95 atoms): 208 to 405 s each on 16 vCPUs (AMD EPYC).", "melt and quench of the film with PET-MAD, 16 runs (127 atoms): 1,798 to 2,448 s each on 4 vCPUs (AMD EPYC).", "relaxation of the sheet on the film with PET-MAD and D3, 16 runs (163 atoms): 345 to 627 s each on 4 vCPUs (AMD EPYC).", "r²SCAN+rVV10 relaxation of the stack in our DFT code, 16 runs (163 atoms): 105 to 261 s each on 16 vCPUs (AMD EPYC, Intel Xeon)."]}